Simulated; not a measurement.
{"formula": "ZnInPS", "space_group": "R3m", "property": "point defect", "of": {"defect": "In on Zn's site"}, "method": {"name": "r²SCAN supercell at one k-point, searched from several starting structures in PBEsol, corrected for its size, and set against HSE06's band edges", "program": "VASP 6.6.1, with our DFT code for the band edges and the permittivity, and pydefect 0.10.1 for the correction"}, "notes": ["Charges from +1 to −1 were calculated, in a supercell of 48 atoms whose images lie 10.6 Å apart. There, at one mean-value k-point, away from Γ, VASP relaxed eleven defect structures with PBEsol, and then, with r²SCAN, the best at each charge that the defect held. A relaxation stops, often at its first step in the second functional, once it is predicted to gain under 4 meV more in the first or 8 meV in the second, and that gain is counted. One that runs out of steps may have up to 50 meV left. The size correction (after Kumagai and Oba) uses a static permittivity of 10.3 to 11.5 by axis.", "Only the nearest neighbours are listed, so longer bonds may be left out.", "The remaining notes are on the crystal's structure and ground state.", "The gap in r²SCAN is typically 20 to 30% too narrow, by our tests."], "caution": "Some of these results are doubtful; see the notes after them.", "values": {"host_band_gap_eV": 1.69, "stable_charges": null, "transition_levels": [{"charges": "+1/0", "above_valence_band_eV": null, "below_conduction_band_eV": null}, {"charges": "0/-1", "above_valence_band_eV": null, "below_conduction_band_eV": null}], "formation_energy_with_fermi_level_at_valence_band_top_eV": {"+1": -0.98, "0": null, "-1": 2.15}, "formation_energy_with_fermi_level_in_mid_gap_eV": null, "growth_for_these_energies": {"favours_the_defect": "most", "chemical_potentials_from_elements_at_0_K_eV": {"In": 0.0, "Zn": -0.56}, "in_equilibrium_with": ["the phases into which the crystal would decompose, in its place", "solid ZnS from the Materials Project", "solid InS from the Materials Project"]}, "opposite_growth": {"chemical_potentials_from_elements_at_0_K_eV": {"In": -0.36, "Zn": -0.2}, "in_equilibrium_with": ["the phases into which the crystal would decompose, in its place", "solid InP from the Materials Project", "solid ZnP₂ from the Materials Project", "solid Zn₃P₂ from the Materials Project"], "adds_to_formation_energy_eV": 0.72}, "unpaired_electrons": {"+1": 0, "0": 1, "-1": 0}}, "structure": {"cell": {"a": 4.033, "c": 19.538}, "sites": [["Zn", "3a", 0, 0, 0], ["In", "3a", 0, 0, 0.4977], ["P", "3a", 0, 0, 0.1196], ["S", "3a", 0, 0, 0.6279]], "relaxed_in": "r²SCAN", "starting_structure": "a calculated one from the Alexandria database"}, "ground_state": {"method": "r²SCAN", "program": "our DFT code", "energy_above_hull_meV_per_atom": 67, "magnetic_order": "none"}, "notes_on_the_results": {"notes": ["Aligned by the mean electrostatic potential, HSE06's valence-band top lies 0.27 eV below r²SCAN's, and its conduction-band bottom 0.19 eV above r²SCAN's, whose gap is 1.23 eV with the supercell's settings. Unless it is said below, a deep level stays put while those edges move, so its depth changes by that edge's shift.", "The charges' crossing (+1/−1) lies 1.56 eV above the valence-band top.", "At a charge of +1, it has 1 P at 2.48 Å and 3 S at 2.55 Å, where Zn had 1 P at 2.34 Å and 3 S at 2.45 Å. At a charge of −1, it has 1 P at 2.79 Å and 3 S at 2.83 Å, where Zn had 1 P at 2.34 Å and 3 S at 2.45 Å, and lies 0.7 Å off the site. At a charge of 0 the defect has the localised electron. 38% of its orbital is on one In, with 39% in all on three S nearby. The In's bond to P, of 2.48 Å, lengthens by 0.14 Å, and its 3 bonds to S, of 2.55 Å, lengthen by 0.16 Å. The In moves 0.25 Å relative to those neighbours.", "These energies put the crystal 67 meV per atom above its competing phases of other formulas, so it is taken as level with them, which narrows the chemical potentials' range or fixes them.", "The following capture's numbers are only for information, and aren't settled, since the energy of one of its two charges isn't. At a charge of 0 the defect can capture a hole from the valence-band top, which frees 1.44 eV. The atoms then move, by 4.7 amu^½ Å in mass-weighted distance, and give 0.71 eV to phonons, so the emission peaks at 0.72 eV. Of that relaxation, 0.09 eV is the correction for the cell's size, mostly for the ions' polarisation beyond it. The motion and its forces are only those within the cell. By the forces that set off that motion, the phonons' mean energy is 25 meV, and so the Huang–Rhys factor is 29. That makes the band 0.31 eV wide at half its height in the cold, and 0.47 eV at 300 K. The two states' parabolas cross 0.18 eV up, which is the classical barrier to capture without light. Any error in HSE06's gap passes into these energies.", "At a charge of 0 the electron is loosely trapped. In our tests such ones came out up to 1.1 eV deeper than in HSE06, so that charge's energy and levels aren't settled. That charge may be the lowest in mid-gap, so the energy there isn't settled.", "These numbers aren't settled, and are only for information. The charges that came out stable are +1, 0 and −1. With the Fermi level at the valence-band top, the formation energy came out at 0.46 eV at a charge of 0. A localised carrier's energy is from an orbital of the distorted cell without it, and moves with its band edge from r²SCAN to HSE06. Counted from the valence-band top, the runs put the level (+1/0) at 1.44 eV and the level (0/−1) at 1.69 eV. In mid-gap the formation energy came out at −0.13 eV.", "With the Fermi level less than 0.98 eV above the valence-band top its energy is below zero, so it would form until it had pushed the Fermi level back. No growth is in equilibrium with so unstable a crystal. Its own atoms' chemical potentials are on average 0.07 eV higher than those that are used, and one element's may be many times that, which would shift the formation energies, but not the levels."], "on_the_method": {"known_error": "This sort of defect wasn't checked systematically, but donors' levels deeper than 0.1 eV were 0.4 eV from measured ones on average, and anion vacancies' 0.6 eV; formation energies were 0.5 eV off for Schottky and Frenkel pairs, nearly all in halides, and a like calculation of neutral oxygen vacancies was 0.8 eV off."}}, "run_times": {"this_property": ["Our DFT code, r²SCAN single point (4 atoms, 108 k-points): 3 s on 4 vCPUs (AMD EPYC).", "Our DFT code, HSE06 single point (4 atoms, 196 k-points): 11 s on 16 vCPUs (AMD EPYC).", "Our DFT code, r²SCAN single point with band energies (4 atoms, 196 k-points, bands at 4 k-points): 3 s on 4 vCPUs (AMD EPYC).", "Our DFT code, r²SCAN DFPT Γ-point phonons, permittivity and Born charges with their ground state (4 atoms, 256 k-points, 864-point k-mesh for the density and further k-points of its own for the field's response): 21 s on 16 vCPUs (AMD EPYC).", "pydefect, finite-size charge corrections, 16 runs: 2 to 4 s each on 4 vCPUs (AMD EPYC), summing to 46 s.", "Its runs, timed or not, include those on the perfect crystal, and any on an element, but not those behind its hull of competing phases."]}}